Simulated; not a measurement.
{"formula": "TlMgMnCl5", "space_group": "C2/c", "property": "refractive index and optical absorption", "method": {"name": "r²SCAN+U+rVV10 by independent particles, moved to HSE06's gap, without excitons, local fields, phonons or spin–orbit coupling", "program": "dft", "known_error": "We have no test on magnets, and in our tests on 54 other crystals with direct gaps over 1.2 eV, it missed the refractive index measured below the gap by 3% on average."}, "notes": ["In a magnet one shift for all transitions is crude, and those within an ion's own shell, which colour many such crystals, are missing. If p, d or f levels of Tl form a band edge, spin–orbit coupling mixes them, which can brighten a weak or forbidden transition, though not one that parity forbids, and can shrink the spread between polarisations.", "Spin–orbit coupling, which is left out, narrows the band gap by an estimated 0.27 eV, and may move the onsets by as much.", "The onsets share the error of HSE06's gap. In our tests on 44 magnetic insulators of 3d metals, HSE06 missed the measured gap, mostly an edge of absorption, by 0.7 eV on average, and was usually too wide.", "The remaining notes are on the crystal's structure and ground state.", "In our tests on five chlorides and bromides, the gap in r²SCAN with a U was up to 1.5 eV too narrow.", "With spin–orbit coupling a gap in r²SCAN+U+rVV10 is usually too narrow, so it needn't be nearer the real one than the gap without.", "r²SCAN+U+rVV10 can choose the wrong magnetic order, or give one to a crystal that really has none."], "caution": "The crystal's structure or ground state is in some doubt; see the notes after the results.", "values": {"refractive_index_at_long_wavelengths": 1.81, "electronic_permittivity": 3.26, "refractive_index_at_589_nm": 1.84, "refractive_index_at_589_nm_by_polarisation": {"at 33° from a": 1.81, "along b": 1.85, "at 53° from c": 1.86}, "birefringence_at_long_wavelengths": 0.04, "birefringence_at_589_nm": 0.044, "abbe_number": 34, "onset_of_direct_absorption_at_1_per_μm_eV": 5.39, "onset_above_band_gap_eV": 0.15, "onset_of_direct_absorption_at_10_per_μm_eV": 5.72, "direct_absorption_at_589_nm_per_μm": 0, "efficiency_of_an_ideal_solar_cell_0.5_μm_thick_by_direct_absorption_percent": 0.0}, "structure": {"cell": {"a": 8.479, "b": 11.526, "c": 9.114, "beta": 110.09}, "sites": [["Tl", "4e", 0, 0.3396, 0.25], ["Mg", "4a", 0, 0, 0], ["Mn", "4e", 0, 0.6816, 0.25], ["Cl", "4e", 0, 0.0702, 0.25], ["Cl", "8f", 0.1125, 0.1987, 0.5997], ["Cl", "8f", 0.1959, 0.4304, 0.9499]], "relaxed_in": "r²SCAN+U+rVV10 (U = 1.7 eV on Mn)", "starting_structure": "a calculated one from the Alexandria database"}, "ground_state": {"method": "r²SCAN+U+rVV10", "program": "dft", "energy_above_hull_meV_per_atom": 62, "magnetic_order": "antiferromagnetic"}, "notes_on_the_results": {"notes": ["Every transition is moved up by 0.67 eV, which makes the least direct gap 5.27 eV, as in HSE06. The band gap in HSE06 is 5.24 eV, and without phonons nothing is absorbed between the two.", "The transition across r²SCAN+U+rVV10's least direct gap is weak: its Kane energy 2|p|²/m is 0.05 eV, as a mean over polarisations. The first transition at that point whose mean Kane energy is 1 eV or more lies 0.88 eV higher.", "Some polarisation reaches 1 per μm at 5.37 eV, and at 5.53 eV all of them do, a spread of 0.16 eV. The first polarisation lies perpendicular to the bc plane and the last at 9° from c, 81° apart.", "Up to 12 eV, the mean ε₂, smoothed by 0.1 eV, has peaks of 5.0 at 7.0 eV and 4.0 at 11.0 eV.", "The remaining notes are on the crystal's structure and ground state.", "The ground state's band edges weren't searched for again with spin–orbit coupling, so its gap with that may be too wide."]}, "run_times": {"this_property": ["HSE06 single point with band energies (32 atoms, 8 k-points, bands at 6 k-points, spin-polarised): 46 s on 32 vCPUs (AMD EPYC).", "r²SCAN+U+rVV10 single point with independent-particle optics (32 atoms, 48 k-points, 24-point k-mesh for the optics, 316 bands, k·p interpolation between the k-points, spin-polarised): 3.7 min on 16 vCPUs (Intel Xeon).", "r²SCAN+U+rVV10 single point with independent-particle optics (32 atoms, 48 k-points, 1 k-point for the optics, 104 empty bands, spin-polarised): 92 s on 16 vCPUs (Intel Xeon).", "Together these used 1.8 vCPU-hours."]}}